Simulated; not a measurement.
{"formula": "Mo3Se2S4", "space_group": "P3m1", "property": "Bader charges", "method": {"name": "r²SCAN+rVV10, with Bader's analysis of the density", "program": "our DFT code", "known_error": "In our tests on over 100 crystals, our DFT code's and VASP's mean charges of an element differed by 0.01 e in the median, and by about 0.3 e at most, in perchlorates, where our DFT code's match a calculation with all the electrons."}, "notes": ["Sites are numbered by element in the order of the structure's list, and are given only where an element's atoms differ by 0.05 e or more.", "A Bader charge is not an oxidation state: in a salt it's usually smaller, and in an alloy it also counts how the atoms share the space.", "Our own script averages the atoms' charges, and gives any maximum of the density on a bond between two like atoms of a non-metal or metalloid to those atoms."], "caution": "The crystal's structure or ground state is in some doubt; see the notes after the results.", "structure": {"cell": {"a": 3.214, "c": 19.581}, "sites": [["Mo", "1a", 0, 0, 0], ["Mo", "1a", 0, 0, 0.3572], ["Mo", "1b", "1/3", "2/3", 0.673], ["Se", "1b", "1/3", "2/3", 0.0863], ["Se", "1b", "1/3", "2/3", 0.9137], ["S", "1a", 0, 0, 0.5942], ["S", "1a", 0, 0, 0.7518], ["S", "1b", "1/3", "2/3", 0.2785], ["S", "1b", "1/3", "2/3", 0.436]], "relaxed_in": "r²SCAN+rVV10", "starting_structure": "a calculated one from the Alexandria database"}, "values": {"mean_charges_e": {"Mo": 1.23, "Se": -0.51, "S": -0.67}, "charges_of_unlike_sites_e": {"Mo1": 1.03, "Mo2": 1.33, "Mo3": 1.33}, "mean_basin_volumes_Å3": {"Mo": 12.8, "Se": 24.3, "S": 22.0}}, "ground_state": {"method": "r²SCAN+rVV10", "program": "our DFT code", "energy_above_hull_meV_per_atom": 20, "magnetic_order": "none"}, "notes_on_the_results": {"notes": ["The remaining notes are on the crystal's structure and ground state.", "At its size, the gap in r²SCAN+rVV10 is typically 20 to 40% too narrow, by our tests, and can be under half the real one."]}, "run_times": {"this_property": ["Our DFT code, r²SCAN+rVV10 single point with Bader charges (9 atoms, 288 k-points): 37 s on 4 vCPUs (AMD EPYC)."]}}